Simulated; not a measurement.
{"formula": "BaSrSn", "space_group": "Pnma", "property": "surface energy and band edges", "of": {"face": "(1 0 1)", "termination": "BaSn, with Ba at 0.30 Å beneath it as cut"}, "method": {"name": "r²SCAN on a slab, with HSE06 for the band edges that are marked so", "program": "dft", "known_error": "In our tests on ten faces, ionisation energies were on average 0.4 eV off in HSE06 and 0.8 in r²SCAN, and up to 1.1 and 1.7 too low (MgO), and seven faces' affinities 0.3 and 0.4 eV off on average, and up to 0.9 and 1.2; the surface energy is untested."}, "notes": ["The slab is bare and stoichiometric. A learned potential (PET-OMat) chose its cut and starting positions, from which r²SCAN relaxed it, with its middle held. A reconstruction may have been missed.", "The values leave out spin–orbit coupling."], "caution": "The crystal's structure or ground state is in some doubt; see the notes after the results.", "values": {"surface_energy_J_per_m2": 0.57, "ionisation_energy_eV": 2.59, "electron_affinity_eV": 2.27, "ionisation_energy_hse06_eV": 2.71, "electron_affinity_hse06_eV": 2.26, "gap_at_face_eV": 0.31, "tensile_surface_stress_averaged_over_directions_N_per_m": 0.1, "outer_atoms_move_out_from_slab_middle_A": {"Ba": 0.16, "Sn": -0.3}}, "structure": {"cell": {"a": 8.955, "b": 5.484, "c": 10.153}, "sites": [["Ba", "4c", 0.0228, 0.25, 0.1797], ["Sr", "4c", 0.1474, 0.25, 0.5754], ["Sn", "4c", 0.2643, 0.25, 0.8944]], "relaxed_in": "r²SCAN", "starting_structure": "a calculated one from the Alexandria database", "slab": {"atoms": 36, "thickness_A": 20.1, "surface_cell": {"a": 5.48, "b": 13.54, "gamma": 90.0}}}, "ground_state": {"method": "r²SCAN", "program": "dft", "energy_above_hull_meV_per_atom": 0, "magnetic_order": "none"}, "notes_on_the_results": {"notes": ["The cut breaks 8.1 Ba–Sn (3.62 to 3.83 Å) and 2.7 Sr–Sn (3.40 Å) bonds per nm², besides 8.1 Ba–Sr (4.17 to 4.24 Å) and 2.7 Ba–Ba (4.58 Å) contacts, for the two new faces together.", "The remaining notes are on the crystal's structure and ground state.", "In r²SCAN, a gap as narrow as this crystal's is often half the real one, or less."]}, "run_times": {"this_property": ["The learned potential PET-OMat, first guess at the structure, which DFT may not use (12 atoms): 6 s on 4 vCPUs (AMD EPYC).", "The learned potential PET-OMat, screening and relaxations of candidate slabs, 3 runs (at most 128 atoms): from 34 s (1 face) to 3.0 min (13 faces) on 16 vCPUs (Intel Xeon), summing to 4.1 min.", "r²SCAN relaxation in a fixed cell, 6 runs (cell with vacuum): from 26 s to 38 s (both of those: 24 atoms, 15 k-points, 5 steps) on 16 vCPUs (Intel Xeon), summing to 3.1 min.", "r²SCAN single point, 6 runs (cell with vacuum): from 22 s (36 atoms, 18 k-points) to 51 s (36 atoms, 24 k-points) on 16 vCPUs (Intel Xeon), summing to 3.0 min.", "r²SCAN single point, 6 runs: from 29 s (12 atoms, 72 k-points) to 41 s (24 atoms, 6 k-points, cell with vacuum) on 4 vCPUs (Intel Xeon), summing to 3.6 min.", "r²SCAN single point with band energies, 3 runs (36 atoms, cell with vacuum): from 60 s (18 k-points, bands at 18 k-points) to 91 s (24 k-points, bands at 22 k-points) on 16 vCPUs (Intel Xeon), summing to 4.0 min.", "r²SCAN single point with band energies, 2 runs (12 atoms, bands at 1 k-point): 22 s (54 k-points) and 25 s (45 k-points) on 4 vCPUs (Intel Xeon).", "HSE06 single point with band energies (12 atoms, 45 k-points, bands at 3 k-points): 19 s on 32 vCPUs (Intel Xeon).", "HSE06 single point, 3 runs (24 atoms, 6 k-points, cell with vacuum): 77 to 93 s each on 16 vCPUs (Intel Xeon), summing to 4.2 min.", "Together these used 5.4 vCPU-hours.", "These runs were for 3 cuts of its faces together."]}}